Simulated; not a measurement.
{"formula": "(XeF2)(N2O4)", "space_group": "P-1", "property": "effective masses", "method": {"name": "r²SCAN+rVV10 without spin–orbit coupling or phonons, as the bare bands' conductivity masses, averaged over each edge's carriers at 300 K", "program": "The DFT code and BoltzTraP2 26.3.1", "known_error": "We have no test on crystals of molecules, whose masses depend strongly on the functional, and whose real carriers often hop as small polarons."}, "notes": ["A carrier's mass is the harmonic mean over directions.", "The distance to the next band is the least at one k-point, among the states within 0.1 eV of the edge.", "Coordinates of k are in the reciprocal axes of the conventional cell.", "The remaining notes are on the crystal's structure and ground state.", "In a crystal of molecules, the gap in r²SCAN+rVV10 was typically 35 to 45% narrower than by G₀W₀ in our tests."], "values": {"electron_mass_mₑ": 1.9, "electron_masses_by_direction_mₑ": {"at 24° from [11−1]": 1.1, "at 16° from [1−10]": 2.2, "at 18° from c": 4.1}, "electron_density_of_states_mass_mₑ": 2.1, "effective_density_of_conduction_states_at_300_K_per_cm3": 7.8e+19, "conduction_bottom_at": "zone-boundary point k = (0.5, 0.5, 0)", "distance_to_the_next_conduction_band_eV": 0.52, "hole_mass_mₑ": 2.1, "hole_masses_by_direction_mₑ": {"at 15° from [011]": 0.98, "at 16° from [1−11]": 3.4, "at 17° from a": 8.2}, "hole_density_of_states_mass_mₑ": 2.6, "effective_density_of_valence_states_at_300_K_per_cm3": 1.1e+20, "valence_top_at": "zone-boundary point k = (0, 0.5, 0)", "distance_to_the_next_valence_band_eV": 0.85}, "structure": {"cell": {"a": 4.544, "b": 5.008, "c": 6.187, "alpha": 79.25, "beta": 88.39, "gamma": 80.56}, "sites": [["Xe", "1a", 0, 0, 0], ["N", "2i", 0.4984, 0.6373, 0.5727], ["O", "2i", 0.2829, 0.8082, 0.5347], ["O", "2i", 0.2885, 0.3907, 0.314], ["F", "2i", 0.2964, 0.233, 0.8536]], "relaxed_in": "r²SCAN+rVV10", "starting_structure": "a measured one from the Crystallography Open Database"}, "ground_state": {"method": "r²SCAN+rVV10", "program": "dft", "energy_above_hull_meV_per_atom": 106, "magnetic_order": "none"}, "run_times": {"this_property": ["r²SCAN+rVV10 single point with band energies, 5 runs (9 atoms, 72 k-points): from 7 s (bands at 194 k-points) to 10 s (bands at 320 k-points) on 16 vCPUs (AMD EPYC), summing to 40 s.", "BoltzTraP2, band interpolation and Boltzmann transport (9 atoms, 3 bands, 711 irreducible k-points): 13 s on 4 vCPUs (AMD EPYC).", "Together these used 12 vCPU-minutes."]}}